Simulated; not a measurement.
{"formula": "HgCd7Te8", "space_group": "F-43m", "property": "point defect", "of": {"defect": "Te on Cd's site", "site": ["Cd", "24g", 0.0003, 0.25, 0.25]}, "method": {"name": "r²SCAN+rVV10 supercell at one k-point, searched from several starting structures in PBEsol, corrected for its size, and set against HSE06's band edges, with the energies of the states that are stable or nearly so from a larger supercell of 128 atoms", "program": "VASP 6.6.1, with our DFT code for the band edges and the permittivity, and pydefect 0.10.1 for the correction", "known_error": "This sort of defect wasn't checked systematically, but donors' levels deeper than 0.1 eV were 0.4 eV from measured ones on average, and anion vacancies' 0.6 eV; formation energies were 0.5 eV off for Schottky and Frenkel pairs, nearly all in halides, and a like calculation of neutral oxygen vacancies was 0.8 eV off; those tests had no larger supercell."}, "notes": ["The remaining notes are on the crystal's structure and ground state.", "Without spin–orbit coupling, a narrow gap in r²SCAN+rVV10 of a compound of Sb, Te, Hg or Tl can be too wide as well as too narrow.", "With spin–orbit coupling a gap in r²SCAN+rVV10 is usually too narrow, so it needn't be nearer the real one than the gap without."], "caution": "Some of these results are doubtful; see the notes after them.", "values": {"host_band_gap_eV": 1.28, "stable_charges": [2, 1, 0], "further_charges_may_be_stable": true, "transition_levels": [{"charges": "+2/+1", "above_valence_band_eV": 0.19, "below_conduction_band_eV": 1.09}, {"charges": "+1/0", "above_valence_band_eV": 0.43, "below_conduction_band_eV": 0.85}], "formation_energy_with_fermi_level_at_valence_band_top_eV": {"+2": 0.84, "+1": 1.03, "0": 1.46}, "formation_energy_with_fermi_level_in_mid_gap_eV": 1.46, "growth_for_these_energies": {"favours_the_defect": "most", "chemical_potentials_from_elements_at_0_K_eV": {"Te": 0.0, "Cd": -1.03}, "in_equilibrium_with": ["elemental Te", "solid CdTe from the Materials Project"]}, "opposite_growth": {"chemical_potentials_from_elements_at_0_K_eV": {"Te": -0.32, "Cd": -0.71}, "in_equilibrium_with": ["elemental Hg", "solid CdTe from the Materials Project", "solid HgTe from the Materials Project"], "adds_to_formation_energy_eV": 0.64}, "unpaired_electrons": {"+2": 0, "+1": 1, "0": 0}, "capture_of_a_carrier": {"charge_before": 1, "captures": "electron", "zero_phonon_line_eV": 0.85, "relaxation_energy_eV": 0.32, "mean_phonon_energy_meV": 14, "huang_rhys_factor": 23.1, "classical_barrier_to_nonradiative_capture_eV": 0.21, "emission_peak_if_radiative_eV": 0.53, "emission_width_at_300_K_eV": 0.31}}, "structure": {"cell": {"a": 13.037}, "sites": [["Hg", "4a", 0, 0, 0], ["Cd", "4b", 0.5, 0.5, 0.5], ["Cd", "24g", 0.0003, 0.25, 0.25], ["Te", "16e", 0.375, 0.375, 0.375], ["Te", "16e", 0.8747, 0.8747, 0.8747]], "relaxed_in": "r²SCAN+rVV10", "starting_structure": "an ordered model of a disordered alloy, made by putting other elements into a structure from the Materials Project or the Crystallography Open Database and relaxing it with the learned potential PET-OMat"}, "ground_state": {"method": "r²SCAN+rVV10", "program": "our DFT code", "energy_above_hull_meV_per_atom": 2, "magnetic_order": "none"}, "notes_on_the_results": {"notes": ["Charges from +4 to 0 were calculated, in a supercell of 64 atoms whose images lie 13.0 Å apart. There, at one mean-value k-point, away from Γ, VASP relaxed 40 defect structures with PBEsol, and then, with r²SCAN+rVV10, the best at each charge that the defect held. A relaxation stops, often at its first step in the second functional, once it is predicted to gain under 4 meV more in the first or 8 meV in the second, and that gain is counted. One that runs out of steps may have up to 50 meV left. The size correction (after Kumagai and Oba) uses a static permittivity of 11.7. Each of two sites of Cd had its own search through the charges. The numbers here are for the site Cd2, on which the defect costs least in r²SCAN+rVV10, to within 0.05 eV, at a charge of 0.", "Aligned by the mean electrostatic potential, HSE06's valence-band top lies 0.22 eV below r²SCAN+rVV10's, and its conduction-band bottom 0.21 eV above r²SCAN+rVV10's, whose gap is 0.85 eV with the supercell's settings. These values leave out spin–orbit coupling, which narrows the ground state's gap by 0.25 eV. Unless it is said below, a deep level stays put while those edges move, so its depth changes by that edge's shift.", "With r²SCAN+rVV10, VASP also relaxed the states that are stable or nearly so in a larger supercell, of 128 atoms whose images lie 18.4 Å apart, and corrected them likewise. That changed their energies by +0.03 eV at +2, +0.13 eV at +1 and +0.07 eV at 0. The results include those changes, while the structures, the relaxation that follows a capture and any other state's energy are the first cell's. Counting from the valence-band top, the first cell alone gave (+2/+1) at 0.08 eV; (+1/0) at 0.49 eV. A still larger cell might move (+2/+1) by up to as much again, either way.", "At a charge of +2, it has 4 Te at 2.90 to 3.01 Å, where Cd had 4 Te at 2.82 Å. At a charge of +1, with one unpaired electron and 81% of the atoms' spin on two Te, it has 4 Te at 2.92 to 3.39 Å, where Cd had 4 Te at 2.82 Å, and lies 0.7 Å off the site. At a charge of 0, it has 3 Te at 2.94 Å, where Cd had 4 Te at 2.82 Å (of which 1 Te is now 3.67 Å away), and lies 1.1 Å off the site.", "These energies put the crystal 2 meV per atom above its competing phases of other formulas, which is within the functional's error, so it is taken as level with them, which narrows the chemical potentials' range or fixes them.", "At a charge of +1 the defect can capture an electron from the conduction-band bottom, which frees 0.85 eV. The atoms then move, by 5.6 amu^½ Å in mass-weighted distance, and give 0.32 eV to phonons, so the emission peaks at 0.53 eV. Of that relaxation, 0.05 eV is the correction for the cell's size, mostly for the ions' polarisation beyond it. The motion and its forces are only those within the cell. By the forces that set off that motion, the phonons' mean energy is 14 meV, and so the Huang–Rhys factor is 23. That makes the band 0.16 eV wide at half its height in the cold, and 0.31 eV at 300 K. The two states' parabolas cross 0.21 eV up, which is the classical barrier to capture without light. Any error in HSE06's gap passes into these energies. Stiff modes rule the phonons' mean energy, so the Huang–Rhys factor is a lower bound. In our tests in GaN, this method's emission peaks were 0.15 to 0.9 eV too low.", "No run was made at a negative charge, since the search stops where PBEsol shows no level of the defect's own for more electrons, so such a state isn't ruled out. That near the valence-band top, and at so high a charge, (+2/+1) may not lie in the gap at all, given the error of the correction for the cell's size.", "The levels on the other site are only for information, and are from r²SCAN+rVV10's energies in the first supercell, counted from HSE06's valence-band top. On Cd1 it costs 0.06 eV more in mid-gap, and has (+2/+1) at 0.09 eV; (+1/0) at 0.46 eV.", "The level (+2/+1) lies inside r²SCAN's own valence band, and would leave the gap if it moved with that edge to HSE06's. Only the nearest neighbours are listed, so longer bonds may be left out. An element's sites are numbered in the order in which the structure lists them.", "The remaining notes are on the crystal's structure and ground state.", "The ground state's band edges weren't searched for again with spin–orbit coupling, so its gap with that may be too wide."]}, "run_times": {"this_property": ["Our DFT code, r²SCAN single point, 2 runs (16 atoms): 5 s (16 k-points) and 16 s (4×4×4 k-mesh) on 4 vCPUs (AMD EPYC).", "Our DFT code, r²SCAN single point with band energies (16 atoms, 4×4×4 k-mesh, bands at 20 k-points): 15 s on 16 vCPUs (AMD EPYC).", "Our DFT code, r²SCAN single point with band energies, 2 runs (16 atoms, 4×4×4 k-mesh): 23 s (bands at 2 k-points) and 26 s (bands at 4 k-points) on 4 vCPUs (AMD EPYC).", "Our DFT code, HSE06 single point with band energies (16 atoms, 3×3×3 k-mesh, bands at 1 k-point): 93 s on 16 vCPUs (AMD EPYC).", "Our DFT code, r²SCAN DFPT Γ-point phonons, permittivity and Born charges with their ground state (16 atoms, 4×4×4 k-mesh, further k-points of its own for the field's response): 3.0 min on 16 vCPUs (AMD EPYC).", "pydefect, finite-size charge corrections, 36 runs: 2 to 3 s each on 4 vCPUs, summing to 77 s.", "Its runs, timed or not, include those on the perfect crystal, and any on an element, but not those behind its hull of competing phases."]}}